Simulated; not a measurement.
{"formula": "CsNbV2O8", "space_group": "P2_1/m", "property": "electric field gradients and quadrupole couplings", "method": {"name": "r²SCAN", "program": "dft", "known_error": "In our tests on 74 crystals, 83 quadrupole couplings of various elements lay typically 10% from the measured ones, and within 25% four times in five, though small ones can be far off."}, "notes": ["The gradients are for atoms at rest. Vzz is the tensor's principal value of largest size. A coupling is the size of eQVzz/h, for the isotope's tabulated quadrupole moment Q (Stone, IAEA, INDC(NDS)-0833, 2021). A site's number counts its element's sites in the structure's order.", "The remaining notes are on the crystal's structure and ground state.", "In a chromate or an alkali metal's vanadate, the gap in r²SCAN can be too wide, as four were by 15 to 23% in our tests."], "caution": "Some of these results are doubtful; see the notes after them.", "structure": {"cell": {"a": 9.089, "b": 5.639, "c": 16.676, "beta": 105.87}, "sites": [["Cs", "2e", 0.0836, 0.25, 0.1193], ["Cs", "2e", 0.8979, 0.25, 0.3906], ["Nb", "2e", 0.4229, 0.25, 0.3466], ["Nb", "2e", 0.5599, 0.25, 0.1512], ["V", "2e", 0.1868, 0.25, 0.7932], ["V", "2e", 0.3476, 0.25, 0.5549], ["V", "2e", 0.6682, 0.25, 0.9601], ["V", "2e", 0.8213, 0.25, 0.6602], ["O", "2e", 0.0245, 0.25, 0.7047], ["O", "2e", 0.1312, 0.25, 0.8766], ["O", "2e", 0.1656, 0.25, 0.5462], ["O", "2e", 0.3784, 0.25, 0.4583], ["O", "2e", 0.4582, 0.25, 0.2383], ["O", "2e", 0.6786, 0.25, 0.0643], ["O", "2e", 0.7918, 0.25, 0.561], ["O", "2e", 0.8409, 0.25, 0.9503], ["O", "4f", 0.2554, 0.0056, 0.3096], ["O", "4f", 0.2908, 0.5055, 0.789], ["O", "4f", 0.4261, 0.0041, 0.0886], ["O", "4f", 0.4268, 0.5017, 0.6128]], "relaxed_in": "r²SCAN", "starting_structure": "a calculated one from the Materials Project"}, "values": {"sites": {"Cs1": {"Vzz_1e21_V_per_m2": 6.37, "asymmetry": 0.16, "isotope": "133Cs", "quadrupole_coupling_size_MHz": 0.528, "highest_NQR_line_MHz": 0.113}, "Cs2": {"Vzz_1e21_V_per_m2": 4.96, "asymmetry": 0.22, "isotope": "133Cs", "quadrupole_coupling_size_MHz": 0.411, "highest_NQR_line_MHz": 0.088}, "Nb1": {"Vzz_1e21_V_per_m2": -2.87, "asymmetry": 0.01, "Vzz_axis": "towards a neighbouring O", "isotope": "93Nb", "quadrupole_coupling_size_MHz": 22.2, "highest_NQR_line_MHz": 3.7}, "Nb2": {"Vzz_1e21_V_per_m2": -1.56, "asymmetry": 0.38, "Vzz_axis": "at 23° to its shortest bond (to O)", "isotope": "93Nb", "quadrupole_coupling_size_MHz": 12.0, "highest_NQR_line_MHz": 1.98}, "V1": {"Vzz_1e21_V_per_m2": 3.16, "asymmetry": 0.79, "isotope": "51V", "quadrupole_coupling_size_MHz": 3.97, "highest_NQR_line_MHz": 0.794}, "V2": {"Vzz_1e21_V_per_m2": 2.22, "asymmetry": 0.88, "isotope": "51V", "quadrupole_coupling_size_MHz": 2.79, "highest_NQR_line_MHz": 0.548}, "V3": {"Vzz_1e21_V_per_m2": -1.58, "asymmetry": 0.61, "isotope": "51V", "quadrupole_coupling_size_MHz": 1.99, "highest_NQR_line_MHz": 0.41}, "V4": {"Vzz_1e21_V_per_m2": 2.9, "asymmetry": 0.52, "isotope": "51V", "quadrupole_coupling_size_MHz": 3.65, "highest_NQR_line_MHz": 0.759}, "O1": {"Vzz_1e21_V_per_m2": 4.22, "asymmetry": 0.82, "isotope": "17O", "quadrupole_coupling_size_MHz": 2.61, "highest_NQR_line_MHz": 0.711}, "O2": {"Vzz_1e21_V_per_m2": 1.01, "asymmetry": 0.41, "isotope": "17O", "quadrupole_coupling_size_MHz": 0.624, "highest_NQR_line_MHz": 0.182}, "O3": {"Vzz_1e21_V_per_m2": -1.15, "asymmetry": 0.3, "isotope": "17O", "quadrupole_coupling_size_MHz": 0.713, "highest_NQR_line_MHz": 0.21}, "O4": {"Vzz_1e21_V_per_m2": 3.03, "asymmetry": 0.98, "isotope": "17O", "quadrupole_coupling_size_MHz": 1.88, "highest_NQR_line_MHz": 0.498}, "O5": {"Vzz_1e21_V_per_m2": 0.81, "asymmetry": 0.53, "isotope": "17O", "quadrupole_coupling_size_MHz": 0.5, "highest_NQR_line_MHz": 0.143}, "O6": {"Vzz_1e21_V_per_m2": 3.01, "asymmetry": 0.84, "isotope": "17O", "quadrupole_coupling_size_MHz": 1.86, "highest_NQR_line_MHz": 0.506}, "O7": {"Vzz_1e21_V_per_m2": 0.91, "asymmetry": 0.11, "isotope": "17O", "quadrupole_coupling_size_MHz": 0.564, "highest_NQR_line_MHz": 0.169}, "O8": {"Vzz_1e21_V_per_m2": -0.95, "asymmetry": 0.43, "isotope": "17O", "quadrupole_coupling_size_MHz": 0.589, "highest_NQR_line_MHz": 0.171}, "O9": {"Vzz_1e21_V_per_m2": -2.77, "asymmetry": 0.92, "isotope": "17O", "quadrupole_coupling_size_MHz": 1.72, "highest_NQR_line_MHz": 0.461}, "O10": {"Vzz_1e21_V_per_m2": -2.95, "asymmetry": 0.89, "isotope": "17O", "quadrupole_coupling_size_MHz": 1.82, "highest_NQR_line_MHz": 0.491}, "O11": {"Vzz_1e21_V_per_m2": 3.03, "asymmetry": 0.66, "isotope": "17O", "quadrupole_coupling_size_MHz": 1.88, "highest_NQR_line_MHz": 0.525}, "O12": {"Vzz_1e21_V_per_m2": 2.99, "asymmetry": 0.42, "isotope": "17O", "quadrupole_coupling_size_MHz": 1.85, "highest_NQR_line_MHz": 0.537}}}, "ground_state": {"method": "r²SCAN", "program": "dft", "energy_above_hull_meV_per_atom": 0, "magnetic_order": "none"}, "notes_on_the_results": {"notes": ["By Löwdin's projections, Nb1's d orbitals hold 2.95 electrons, and dxy + dx²−y² − (dxz + dyz)/2 − dz² is −0.03, with z along the axis of Vzz; Nb2's d orbitals hold 2.96 electrons, and dxy + dx²−y² − (dxz + dyz)/2 − dz² is −0.03, with z along the axis of Vzz. These counts move charge from anions to cations, so they compare only between sites with like neighbours, and to about 0.03 electron. A positive imbalance makes Vzz more positive, but uneven p orbitals, which aren't counted, often outweigh it.", "Where the asymmetry is near 1, Vzz's sign and axis say little."]}, "run_times": {"this_property": ["r²SCAN single point with electric field gradients (48 atoms, 60 k-points): 40 s on 16 vCPUs (AMD EPYC).", "r²SCAN single point (48 atoms, 60 k-points): 51 s on 16 vCPUs (AMD EPYC).", "Together these used 24 vCPU-minutes."]}}